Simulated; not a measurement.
{"formula": "SrAgAuIn", "space_group": "R3m", "property": "orbital make-up of the electronic states", "method": {"name": "r²SCAN, with Löwdin's projections of the states", "program": "our DFT code", "known_error": "In our tests on 61 crystals, our DFT code and VASP agreed within 0.05 eV on a centre and 1 point on a share nine times in ten, but another choice of orbitals often changes a share by 10 to 60% of itself, and typically moves a centre by 0.1 eV, or by 0.3 for an early metal's d and 0.7 for a metal's p."}, "notes": ["Our DFT code projects the states on free atoms' orbitals, made orthogonal by Löwdin's method, and our own script averages over energy, so counts and shares are approximate.", "A shell's centre is the mean energy of the middle 80% of its filled states, over all its element's atoms, and its marks are the means around their 10% and 90% points. Its count includes its share of the bonds, so a formally empty shell has one too.", "Energies are from the Fermi level, and states are counted down to −12 eV, or −17 for In 5s and In 5p. A shell may have gaps between its marks, so its centre is a mean and needn't be a level. Weight in a distant band can pull a mark far out, and the centre too.", "Densities of states are of both spins, and are converged to about 5%, except beside narrow peaks and in dips. Those at the Fermi level are averaged over about 0.1 eV, so beside a steep edge they take in its tail.", "The rest of the states lies in shells that aren't named, such as most elements' outer s, or in no orbital, as between the atoms. Most metals' empty p shells aren't projected on, so their neighbours' counts and shares take in part of that weight.", "The empty d shell of Sr is projected on for the shares, and not for the counts.", "The d shell of Sr is wide enough to take in part of the neighbours' states, so its weight at the Fermi level can be too high.", "These states are calculated without spin–orbit coupling, which would split Au 5d and In 5p."], "values": {"filled_shells": {"Ag 4d": {"electrons_per_atom": 9.8, "centre_eV": -5.14, "lower_mark_eV": -5.9, "upper_mark_eV": -4.2}, "Au 5d": {"electrons_per_atom": 9.7, "centre_eV": -4.73, "lower_mark_eV": -5.7, "upper_mark_eV": -4.0}, "In 5s": {"electrons_per_atom": 1.5, "centre_eV": -5.84, "lower_mark_eV": -7.9, "upper_mark_eV": -1.6}, "In 5p": {"electrons_per_atom": 2.9, "centre_eV": -2.46, "lower_mark_eV": -5.9, "upper_mark_eV": -0.3}}, "states_at_the_fermi_level_per_eV_per_atom": 0.44, "mean_states_per_eV_per_atom_in_ranges_from_the_fermi_level": {"−1.5 to 0 eV": 0.38, "−0.3 to 0 eV": 0.43, "0 to 0.3 eV": 0.46, "0 to 1.5 eV": 0.46}, "shares_at_the_fermi_level_percent": {"In 5p": 48, "Sr 4d": 23, "Au 5d": 5, "In 5s": 3, "Ag 4d": 3, "the rest": 19}, "states_at_the_fermi_level_per_eV_per_atom_of_its_element": {"Sr 4d": 0.4, "Ag 4d": 0.051, "Au 5d": 0.086, "In 5s": 0.054, "In 5p": 0.85}}, "structure": {"cell": {"a": 4.78, "c": 15.636}, "sites": [["Sr", "3a", 0, 0, 0], ["Ag", "3a", 0, 0, 0.2046], ["Au", "3a", 0, 0, 0.794], ["In", "3a", 0, 0, 0.4936]], "relaxed_in": "r²SCAN", "starting_structure": "a calculated one from the Alexandria database"}, "ground_state": {"method": "r²SCAN", "program": "our DFT code", "energy_above_hull_meV_per_atom": 79, "magnetic_order": "none"}, "notes_on_the_results": {"notes": ["Within 1.5 eV of the Fermi level the density of states, per eV and atom and averaged over about 0.1 eV, is highest (0.60) at +1.30 eV. Within 1.5 eV of the Fermi level it is lowest (0.30) at +0.55 eV."]}, "run_times": {"this_property": ["Our DFT code, r²SCAN single point with density of states, 2 runs (4 atoms, 9×9×9 k-mesh, 16×16×16 k-mesh for the density of states): 50 to 57 s each on 4 vCPUs (AMD EPYC).", "Of these, the runs added for the analysis of the shells (methods run: r²SCAN) used 3.8 vCPU-minutes.", "Of these, the runs added for the analysis of the Fermi level (methods run: r²SCAN) used 3.3 vCPU-minutes.", "A calculation may also rest on runs that weren't added for it."]}}